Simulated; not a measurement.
{"formula": "TiCo6Zn5", "space_group": "P2/m", "property": "altermagnetism and spin splitting", "method": {"name": "r²SCAN", "program": "dft", "known_error": "Its classing of a given order agreed with a second analysis for all 137 antiferromagnets in our tests, so it is as sure as the calculated order and structure."}, "notes": ["These values belong to the calculated collinear order, which may well not be the real one, and another order would have others.", "The remaining notes are on the crystal's structure and ground state.", "r²SCAN puts the magnetic metals Cr, Fe and Co too low in energy beside many of their compounds, so one that has been made can seem unstable, most of all where that element is among its competing phases.", "r²SCAN can give a metal moments that are too large, or that the real one lacks, and can choose the wrong order."], "caution": "The crystal's structure or ground state is in some doubt; see the notes after the results.", "values": {"is_altermagnet": false, "largest_spin_moment_within_a_sphere_μB": 1.51, "best_other_order_less_best_altermagnet_meV_per_magnetic_atom": -28}, "structure": {"cell": {"a": 4.212, "b": 5.537, "c": 6.384, "beta": 101.41}, "sites": [["Ti", "1a", 0, 0, 0], ["Co", "2j", 0.5, 0.2555, 0], ["Co", "4o", 0.1432, 0.2458, 0.3407], ["Zn", "1b", 0, 0.5, 0], ["Zn", "2m", 0.3651, 0, 0.6763], ["Zn", "2n", 0.3591, 0.5, 0.6725]], "relaxed_in": "r²SCAN", "starting_structure": "a calculated one from the Alexandria database"}, "ground_state": {"method": "r²SCAN", "program": "dft", "energy_above_hull_meV_per_atom": 100, "magnetic_order": "antiferromagnetic"}, "notes_on_the_results": {"notes": ["In the calculated order, spins are parallel out to 2.56 Å, and opposed in all of the Co1–Co1 pairs at 2.71 Å and in none of the Co2–Co2 pairs at 2.72 Å. An element's sites are numbered as they come in the structure. The real crystal's pattern can be another.", "It isn't an altermagnet, since a translation takes one spin's atoms to the other's, which makes the two spins' bands the same at every k-point. Of the orders that were searched, the best altermagnet lies 28 meV per Co higher. That compares the best order of each sort on the structure and k-points of the search's rougher runs, and so leaves out what each gains by relaxing.", "The remaining notes are on the crystal's structure and ground state.", "The crystal's relaxation began in space group Cmmm with 12 atoms in the primitive cell, and didn't keep that symmetry.", "The pattern of the opposed spins is in doubt, since the order that was lowest in rougher runs seems to lack a change of structure by which the ground state gained."]}}